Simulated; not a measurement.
{"formula": "Ba2Hf3S8", "space_group": "C2/m", "property": "relaxed structure and formation energy", "method": {"name": "r²SCAN+rVV10", "program": "dft", "known_error": "On compounds with a large volume per atom in our tests, it missed measured formation enthalpies by 0.06 eV per atom and volumes by 1.7% on average. Its competing phases and elements may have used one too. Put on one zero, their energies agreed within 0.13 meV per atom in nine of ten, but about one magnetic run in fifty ended in another state."}, "notes": ["A learned potential took the relaxation's first steps, and DFT finished it. No distortion of lower symmetry was looked for, except any that an order of spins or orbitals brings, so the crystal may be unstable against one.", "The values with spin–orbit coupling rest on a further run, with no atom moved. All the others leave it out.", "The hull is built from a list of measured and predicted phases of these elements, in the same method. Most of those were relaxed by a learned potential and then loosely by DFT, which in a few left the potential's cell as it was.", "In our tests the cohesive energies of 22 transition metals missed by 0.4 eV per atom on average, and a compound carries its elements' errors in proportion.", "A label such as Hf1 counts that element's sites, in the structure's order.", "The formation energy is relative to bcc Ba, hcp Hf and orthorhombic S₈.", "Our list of phases has no other structure of this formula, so none was compared.", "The gap in r²SCAN+rVV10 is typically 20 to 30% too narrow, by our tests."], "structure": {"cell": {"a": 14.876, "b": 7.57, "c": 6.53, "beta": 108.08}, "sites": [["Ba", "4i", 0.2631, 0, 0.8274], ["Hf", "2a", 0, 0, 0], ["Hf", "4h", 0, 0.2617, 0.5], ["S", "4i", 0.0983, 0, 0.3969], ["S", "4i", 0.3909, 0, 0.5355], ["S", "8j", 0.0987, 0.2317, 0.8921]], "relaxed_in": "r²SCAN+rVV10", "before_relaxation": {"source": "a calculated one from the Alexandria database", "space_group": "C2/m", "cell": {"a": 15.009, "b": 7.648, "c": 6.584, "beta": 108.13}, "sites": [["Ba", "4i", 0.2637, 0, 0.8272], ["Hf", "2a", 0, 0, 0], ["Hf", "4h", 0, 0.2614, 0.5], ["S", "4i", 0.0971, 0, 0.3965], ["S", "4i", 0.3925, 0, 0.536], ["S", "8j", 0.0986, 0.2297, 0.8907]]}}, "values": {"formation_energy_eV_per_atom": -2.027, "energy_above_hull_meV_per_atom": 54, "cohesive_energy_eV_per_atom": 5.81, "band_gap_eV": 2.02, "gap_is_direct": false, "least_direct_gap_eV": 2.11, "density_g_per_cm3": 5.07, "volume_Å3_per_atom": 26.89, "magnetic_order": "none", "formation_energy_with_spin_orbit_eV_per_atom": -2.025, "band_gap_with_spin_orbit_eV": 2.02, "least_direct_gap_with_spin_orbit_eV": 2.09, "dimensions_of_bonding": 3, "is_polar": false, "nearest_neighbours_Å": {"Hf–S": 2.49, "Ba–S": 3.06}, "neighbours": {"Ba": "6 S at 3.06 to 3.14 Å [BaS₆ trigonal prism]", "Hf1": "6 S (4 at 2.52 and 2 at 2.55 Å) [HfS₆ octahedron, angles 85 to 95°]", "Hf2": "6 S (2 at 2.49, 2 at 2.54 and 2 at 2.67 Å) [HfS₆ octahedron, angles 83 to 99°]", "S1": "3 Hf (1 at 2.55 and 2 at 2.67 Å) and 1 Ba at 3.10 Å", "S2": "2 Hf at 2.49 Å (93° apart) and 1 Ba at 3.08 Å", "S3": "2 Hf at 2.52 and 2.54 Å (98° apart) and 2 Ba at 3.06 and 3.14 Å"}, "shortest_distances_of_other_pairs_Å": {"Hf–Hf": 3.61}, "lowest_mixture_of_other_formulas": [{"formula": "BaHfS3", "space_group": "Pnma", "share_of_atoms": 0.769, "formation_energy_eV_per_atom": -2.164, "structure_is_from": "the Materials Project"}, {"formula": "HfS2", "space_group": "P-3m1", "share_of_atoms": 0.231, "formation_energy_eV_per_atom": -1.806, "structure_is_from": "the Materials Project"}], "energy_above_that_mixture_meV_per_atom": 54}, "notes_on_the_results": {"notes": ["Through its 6 S, Ba shares edges with 2 Ba and 3 Hf, and corners with 7 Hf. Through its 6 S, Hf1 shares edges with 2 Ba and 4 Hf, and corners with 6 Ba. Through its 6 S, Hf2 shares edges with 2 Ba and 4 Hf, and corners with 4 Ba.", "The relaxed crystal is itself among the listed phases, one from Alexandria.", "No moments survive from a start with parallel spins.", "The band gap is indirect, from the zone-boundary point k = (0.5, 0.5, −0.5) to a point near k = (0.05, 0.13, 0.48). The least direct gap lies at Γ. Here k is in the reciprocal axes of the conventional cell."]}, "run_times": {"relaxation_and_ground_state": ["The learned potential PET-MAD, first guess at the structure, which DFT may not use (13 atoms): 9 s on 4 vCPUs (Intel Xeon).", "r²SCAN+rVV10 single point, 3 runs (13 atoms): from 7 s (24 k-points) to 21 s (30 k-points, spin-polarised) on 4 vCPUs, summing to 43 s.", "r²SCAN+rVV10 relaxation (13 atoms, 30 k-points, 5 steps): 24 s on 4 vCPUs (Intel Xeon 6975P-C).", "r²SCAN+rVV10 single point with band energies (13 atoms, 30 k-points, bands at 62 k-points): 3 s on one H100 GPU.", "r²SCAN+rVV10 single point with band energies, 2 runs (13 atoms, 30 k-points): 9 s (bands at 15 k-points) and 17 s (bands at 53 k-points) on 4 vCPUs.", "r²SCAN+rVV10+SOC single point with band energies (13 atoms, 24 k-points, bands at 11 k-points): 3 s on one H100 GPU.", "Together these used 6.8 vCPU-minutes and 6 s of an H100."]}}